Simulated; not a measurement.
{"material": "amorphous SiO₂/largely crystalline HfO₂ with an oxide layer of 75% Dy and 25% B", "family": "dipole layers between amorphous silica and largely crystalline hafnia", "design": {"dopant": "Dy", "codopant": "B", "share": 25}, "added_cations_1e14_per_cm2": {"B": 1.81, "Dy": 5.44}, "method": "Learned potentials made this structure. NEP89 quenched the two films, and PET-MAD relaxed them, and then, with every mass set to 25 u, melted the middle of the stack at 5000 K, held it at 3200 K for 4.5 ps, cooled it to 1400 K in 9 ps and then to 100 K, and relaxed it. r²SCAN in our DFT code at 500 eV (PAW, Γ point, dipole correction) then relaxed it for up to 12 steps, towards 0.12 eV/Å. Atoms tagged 0 stayed where the potentials put them, and those tagged 2 moved as one body. The undoped stacks' and crystalline oxides' values were calculated beforehand in our DFT code, with the same PAW files. A threshold shift is the vacuum step of a blank, which is the same stack with a layer of HfO₂, less this stack's. The learned potential is poor for open 4f shells, so it melted Y in place of Dy, and only the DFT relaxation tells the two apart. There Dy is trivalent, with its 4f electrons held in the core, so their levels are left out of the gap.", "check_against_measurements": "This method missed its check: for six elements, differences between mean shifts were 0.32 V off, where 0.25 was allowed and predicting no change gives 0.44. That supports a large change's direction, and not its size. The other quantities are unchecked. No measured shift was compared for B. Measured with Dy alone, in other stacks: about −0.25 V from a 1 nm cap, of which an unknown share reached the interface (Van Elshocht et al., Journal of Vacuum Science and Technology B 27, 209, 2009).", "limits": "There is no silicon channel, gate metal or fixed charge, and the layer was put at the interface by hand. The potentials have no explicit long-range electrostatics. PET-MAD's energies favour large dipoles more than r²SCAN's do, so it probably exaggerates differences between layers. The slab's free faces can set its gap. The melt's height is fixed by an assumed volume for each oxide, which the added thickness mostly repeats.", "note": "This is one small glass. Its step scatters from glass to glass by 0.6 to 1.2 V, depending on the layer, so only the mean of many is a prediction. A state's shares are as our DFT code divides it among the atoms, and another division would give other shares.", "caution": "Some of these results are doubtful; see the notes after them.", "zero_of_the_shifts": "The blank only adds HfO₂ to HfO₂, which should shift nothing, yet its vacuum step lies 0.26 ± 0.05 V from that of the stack with no layer, for an unknown cause. So the zero of these shifts is unsure by about that much, and those from the blank were mostly more negative than the measured ones. This layer's mean shift is negative from the blank and positive from the stack with no layer, so the calculation doesn't show which way it moves a threshold.", "threshold_shift_of_all_cells_V": {"mean": -0.259, "standard_error": 0.069, "cells": 128, "mean_from_the_stack_with_no_layer": 0.006}, "r2SCAN": {"vacuum_step_hafnia_less_silica_eV": -1.373, "slab_gap_eV": 4.259, "highest_filled_state_shares": {"Si": 0.0, "O": 0.96, "Hf": 0.04, "Dy": 0.0, "B": 0.0}, "lowest_empty_state_shares": {"Si": 0.0, "O": 0.48, "Hf": 0.49, "Dy": 0.02, "B": 0.01}, "threshold_shift_V": -0.559, "largest_force_left_eV_per_angstrom": 0.108, "dopants": {"B": {"effective_coordination_number": 2.98, "oxygen_bond_angstrom": 1.368, "share_of_its_oxygens_on_Si": 0.17, "share_of_its_oxygens_on_Hf": 0.83}, "Dy": {"effective_coordination_number": 5.15, "oxygen_bond_angstrom": 2.263, "share_of_its_oxygens_on_Si": 0.36, "share_of_its_oxygens_on_Hf": 0.8}}, "Si_O_Si_bridges": 42, "oxygens_on_one_Si": 12, "O_O_bonds": 0}, "structure_from_the_learned_potentials": {"cell_angstrom": [10.5, 10.5, 29.0], "elements": "Si O O O O Si Si O O O Si O Si O O Si Si O Si Si O O O O O O O Si O O Si O O O O O O O Si O Si Si O O Si O Si O O O O Si O O O O Si O O O Si O O Si O O Si O O Si Si Si O Hf Hf O O O O O O O O Hf O Hf O O O O O Hf O Hf O Hf O O O O O Hf Hf O O Hf Hf O O O O O Hf Hf O O O O Hf Hf O O O O Hf Hf O O O O Hf Hf O O Hf Hf O Hf Hf O O O Hf O O O Dy Dy B O Dy O Dy O Dy O O O Dy O O O B O", "tags": "00000101101101110010101010110010110000110110010101101101111000011010010022122212111111222121212112212111221211122211112212211211122222211221221111111111111111111111", "positions_angstrom": [[2.89, 8.423, 5.745], [7.888, 6.806, 6.093], [8.286, 2.009, 7.071], [9.665, 8.575, 5.597], [4.387, 8.602, 5.169], [9.012, 0.002, 13.11], [6.776, 9.222, 8.626], [4.703, 2.558, 10.236], [10.145, 1.106, 13.525], [8.072, 8.752, 7.762], [0.992, 8.574, 10.795], [0.156, 4.86, 9.915], [1.938, 3.24, 6.812], [7.36, 0.096, 9.248], [5.954, 1.318, 15.603], [9.608, 6.084, 9.748], [1.843, 8.073, 8.286], [3.144, 2.26, 6.332], [7.484, 5.19, 11.846], [1.388, 6.0, 6.286], [7.292, 2.243, 10.579], [4.971, 0.527, 5.579], [3.214, 6.105, 12.957], [1.742, 9.541, 5.387], [8.434, 6.06, 10.829], [8.966, 5.626, 8.281], [10.344, 7.545, 10.145], [7.309, 0.404, 15.455], [0.643, 9.047, 7.744], [0.4, 2.81, 6.507], [0.964, 1.063, 9.714], [2.182, 4.626, 6.049], [4.563, 8.493, 12.052], [7.641, 0.321, 13.886], [7.006, 9.18, 5.334], [5.868, 2.868, 6.024], [1.496, 6.551, 7.818], [10.315, 5.756, 5.989], [2.24, 4.963, 12.471], [6.133, 8.412, 9.871], [8.16, 8.385, 6.168], [7.439, 0.659, 10.753], [8.802, 0.272, 11.524], [10.125, 0.452, 6.117], [8.85, 5.644, 6.658], [2.49, 1.13, 9.138], [0.329, 9.528, 6.207], [2.247, 8.224, 9.817], [4.987, 1.571, 8.083], [0.732, 10.225, 16.271], [2.492, 4.508, 10.912], [9.874, 1.693, 7.089], [0.724, 10.193, 10.55], [6.307, 10.414, 11.636], [2.157, 7.042, 5.309], [6.287, 4.581, 10.893], [5.294, 9.346, 10.953], [0.875, 2.453, 10.631], [6.931, 6.181, 12.996], [5.635, 9.435, 7.499], [4.702, 1.822, 6.49], [6.578, 3.609, 8.385], [3.113, 8.473, 7.362], [1.415, 3.873, 9.893], [9.66, 9.098, 13.58], [1.97, 3.516, 8.396], [4.099, 1.27, 9.41], [10.328, 1.296, 8.573], [8.047, 4.34, 6.193], [6.187, 3.269, 9.96], [7.188, 3.207, 6.915], [5.518, 9.542, 5.886], [3.51, 2.038, 22.003], [0.009, 0.567, 23.396], [3.658, 9.096, 19.342], [7.005, 2.037, 22.008], [5.254, 4.525, 23.773], [5.26, 6.966, 23.824], [3.37, 4.512, 18.28], [5.261, 9.774, 23.769], [3.822, 2.381, 16.771], [5.824, 5.801, 19.804], [10.119, 0.639, 19.194], [3.226, 2.495, 18.819], [1.551, 5.165, 16.056], [10.48, 2.531, 19.482], [0.006, 4.565, 21.816], [0.004, 7.289, 22.011], [0.015, 9.816, 21.812], [1.394, 2.175, 17.883], [1.762, 9.772, 23.767], [3.905, 5.407, 19.896], [3.507, 4.566, 21.817], [5.689, 3.23, 16.248], [0.007, 2.04, 22.01], [6.994, 4.057, 19.586], [8.04, 5.544, 18.56], [3.508, 7.286, 22.013], [8.755, 4.525, 23.772], [8.68, 3.145, 20.214], [7.012, 7.285, 22.005], [10.426, 1.8, 16.411], [3.502, 7.962, 13.626], [1.808, 3.096, 20.194], [1.762, 1.713, 23.819], [3.51, 0.567, 23.394], [2.557, 3.632, 15.442], [8.754, 6.969, 23.831], [8.717, 8.288, 20.089], [1.792, 7.822, 14.91], [1.611, 1.816, 15.216], [3.514, 9.811, 21.812], [7.008, 5.819, 23.4], [8.756, 3.155, 22.298], [9.667, 3.258, 17.786], [3.376, 9.957, 14.33], [1.791, 8.762, 20.172], [0.233, 8.535, 17.862], [7.007, 0.569, 23.399], [8.757, 8.405, 22.296], [3.608, 0.553, 18.871], [1.755, 4.521, 23.772], [8.762, 9.778, 23.764], [4.973, 3.392, 20.127], [8.947, 4.799, 16.589], [1.757, 8.402, 22.296], [8.405, 4.043, 12.509], [6.47, 3.072, 17.99], [9.85, 3.461, 15.279], [5.255, 1.718, 23.826], [5.257, 3.157, 22.298], [5.261, 8.403, 22.297], [1.751, 6.964, 23.825], [7.008, 9.815, 21.815], [0.003, 5.817, 23.401], [7.067, 7.323, 19.397], [8.572, 0.942, 16.276], [1.758, 3.155, 22.296], [3.505, 5.817, 23.403], [9.058, 6.442, 15.491], [8.756, 1.718, 23.825], [7.009, 4.563, 21.817], [10.416, 9.288, 19.67], [5.432, 8.433, 20.112], [4.355, 4.567, 15.532], [1.418, 8.414, 12.345], [3.008, 6.669, 16.649], [10.231, 3.29, 13.08], [1.138, 9.239, 17.133], [4.621, 7.4, 15.194], [0.039, 7.065, 13.956], [2.281, 3.633, 13.431], [6.735, 6.67, 14.988], [5.109, 9.417, 17.529], [1.258, 10.191, 14.112], [6.853, 9.36, 15.867], [0.65, 5.369, 12.697], [6.744, 7.696, 17.469], [3.788, 0.213, 16.313], [7.139, 4.618, 15.825], [3.462, 7.062, 18.838], [2.508, 9.036, 17.336], [6.202, 8.865, 16.993], [4.35, 10.329, 10.069]]}, "structure_after_r2SCAN": {"cell_angstrom": [10.5, 10.5, 29.0], "elements": "Si O O O O Si Si O O O Si O Si O O Si Si O Si Si O O O O O O O Si O O Si O O O O O O O Si O Si Si O O Si O Si O O O O Si O O O O Si O O O Si O O Si O O Si O O Si Si Si O Hf Hf O O O O O O O O Hf O Hf O O O O O Hf O Hf O Hf O O O O O Hf Hf O O Hf Hf O O O O O Hf Hf O O O O Hf Hf O O O O Hf Hf O O O O Hf Hf O O Hf Hf O Hf Hf O O O Hf O O O Dy Dy B O Dy O Dy O Dy O O O Dy O O O B O", "tags": "00000101101101110010101010110010110000110110010101101101111000011010010022122212111111222121212112212111221211122211112212211211122222211221221111111111111111111111", "positions_angstrom": [[2.89, 8.423, 5.745], [7.888, 6.806, 6.093], [8.286, 2.009, 7.071], [9.665, 8.575, 5.597], [4.387, 8.602, 5.169], [8.798, -0.19, 13.154], [6.776, 9.222, 8.626], [4.699, 2.518, 10.243], [9.782, 0.963, 13.798], [8.072, 8.752, 7.762], [0.952, 8.541, 10.772], [0.14, 4.822, 9.892], [1.938, 3.24, 6.812], [7.368, 0.095, 9.245], [5.631, 1.122, 15.415], [9.598, 6.052, 9.745], [1.843, 8.073, 8.286], [3.144, 2.26, 6.332], [7.432, 5.194, 11.818], [1.388, 6.0, 6.286], [7.294, 2.255, 10.562], [4.971, 0.527, 5.579], [3.071, 6.011, 12.961], [1.742, 9.541, 5.387], [8.418, 6.018, 10.809], [8.966, 5.626, 8.281], [10.318, 7.518, 10.123], [6.96, 0.171, 15.364], [0.643, 9.047, 7.744], [0.4, 2.81, 6.507], [0.944, 1.033, 9.714], [2.182, 4.626, 6.049], [4.542, 8.443, 12.001], [7.351, -0.112, 13.83], [7.006, 9.18, 5.334], [5.868, 2.868, 6.024], [1.496, 6.551, 7.818], [10.315, 5.756, 5.989], [2.096, 4.853, 12.525], [6.143, 8.401, 9.864], [8.16, 8.385, 6.168], [7.4, 0.671, 10.743], [8.726, 0.299, 11.599], [10.125, 0.452, 6.117], [8.85, 5.644, 6.658], [2.469, 1.127, 9.152], [0.329, 9.528, 6.207], [2.226, 8.219, 9.816], [4.987, 1.571, 8.083], [0.517, 10.061, 16.108], [2.438, 4.406, 10.973], [9.874, 1.693, 7.089], [0.675, 10.172, 10.559], [6.215, 10.457, 11.57], [2.157, 7.042, 5.309], [6.234, 4.58, 10.871], [5.257, 9.322, 10.912], [0.816, 2.414, 10.636], [6.87, 6.23, 12.912], [5.635, 9.435, 7.499], [4.702, 1.822, 6.49], [6.578, 3.609, 8.385], [3.113, 8.473, 7.362], [1.39, 3.834, 9.896], [9.553, 8.912, 13.445], [1.97, 3.516, 8.396], [4.087, 1.246, 9.401], [10.328, 1.296, 8.573], [8.047, 4.34, 6.193], [6.166, 3.264, 9.947], [7.188, 3.207, 6.915], [5.518, 9.542, 5.886], [3.173, 1.705, 21.77], [-0.328, 0.234, 23.163], [3.312, 8.879, 19.177], [6.668, 1.704, 21.774], [4.917, 4.192, 23.539], [4.923, 6.633, 23.59], [2.911, 4.327, 18.131], [4.924, 9.441, 23.536], [3.591, 2.205, 16.697], [5.467, 5.485, 19.605], [9.967, 0.398, 18.925], [2.969, 2.298, 18.704], [1.152, 5.182, 15.843], [10.143, 2.309, 19.18], [-0.331, 4.232, 21.582], [-0.333, 6.956, 21.777], [-0.323, 9.483, 21.578], [1.077, 2.262, 17.504], [1.425, 9.438, 23.533], [3.532, 5.235, 19.694], [3.17, 4.233, 21.584], [5.359, 3.095, 15.964], [-0.33, 1.707, 21.776], [6.665, 3.772, 19.353], [7.711, 5.292, 18.408], [3.17, 6.953, 21.78], [8.418, 4.192, 23.538], [8.341, 2.829, 19.982], [6.675, 6.951, 21.771], [10.092, 1.562, 16.102], [3.371, 7.906, 13.494], [1.454, 2.769, 19.981], [1.424, 1.38, 23.586], [3.173, 0.234, 23.161], [2.122, 3.467, 15.599], [8.416, 6.636, 23.597], [8.397, 8.012, 19.866], [1.633, 7.769, 14.816], [1.415, 1.613, 15.012], [3.176, 9.478, 21.579], [6.671, 5.486, 23.166], [8.419, 2.822, 22.065], [9.199, 2.954, 17.532], [3.2, 9.862, 14.194], [1.434, 8.433, 19.956], [-0.077, 8.318, 17.61], [6.669, 0.236, 23.165], [8.42, 8.072, 22.062], [3.118, 0.336, 18.694], [1.418, 4.188, 23.538], [8.424, 9.445, 23.53], [4.632, 3.051, 19.872], [8.615, 4.579, 16.417], [1.42, 8.069, 22.062], [8.305, 4.029, 12.517], [6.158, 2.939, 17.682], [9.666, 3.352, 15.103], [4.918, 1.385, 23.592], [4.919, 2.824, 22.064], [4.923, 8.07, 22.063], [1.414, 6.63, 23.592], [6.671, 9.482, 21.581], [-0.334, 5.484, 23.168], [6.721, 7.027, 19.256], [8.214, 0.74, 16.166], [1.421, 2.822, 22.062], [3.167, 5.484, 23.169], [8.784, 6.322, 15.49], [8.418, 1.384, 23.592], [6.672, 4.229, 21.583], [10.094, 9.02, 19.431], [5.079, 8.133, 19.932], [3.917, 4.447, 15.544], [1.417, 8.368, 12.298], [2.779, 6.53, 16.423], [10.116, 3.134, 12.96], [0.871, 9.034, 16.947], [4.44, 7.318, 15.086], [-0.109, 6.83, 14.066], [2.054, 3.552, 13.511], [6.572, 6.656, 14.909], [4.767, 9.275, 17.466], [1.083, 10.034, 13.956], [6.526, 9.149, 15.844], [0.497, 5.27, 12.65], [6.311, 7.452, 17.371], [3.463, 0.074, 16.205], [6.821, 4.495, 15.57], [3.171, 6.863, 18.629], [2.224, 8.831, 17.202], [5.818, 8.655, 16.928], [4.302, 10.275, 10.004]]}, "notes_on_the_results": {"known_limit": "Where our DFT code holds a lanthanide's 4f shell in the core, it uses pslibrary's PAW files with an added f projector. That projector was set by agreement with VASP, so a repeat in VASP isn't wholly independent. "}, "run_times": ["melt and quench of 2 cells with the learned potential PET-MAD, 64 runs (164 atoms): 3,274 to 5,510 s each on 4 vCPUs (AMD EPYC).", "r²SCAN relaxation in our DFT code, 128 runs (164 atoms): 138 to 979 s each on 16 vCPUs (AMD EPYC, Intel Xeon).", "HSE06 single point in our DFT code, 4 runs (164 atoms): 504 to 807 s each on 16 vCPUs (AMD EPYC)."]}